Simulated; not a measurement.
{"formula": "InZrBr5", "space_group": "C2/c", "property": "orbital make-up of the electronic states", "method": {"name": "r²SCAN+rVV10, with Löwdin's projections of the states", "program": "our DFT code", "known_error": "In our tests on 61 crystals, our DFT code and VASP agreed within 0.05 eV on a centre and 1 point on a share nine times in ten, but another choice of orbitals often changes a share by 10 to 60% of itself, and typically moves a centre by 0.1 eV, or by 0.3 for an early metal's d and 0.7 for a metal's p."}, "notes": ["Our DFT code projects the states on free atoms' orbitals, made orthogonal by Löwdin's method, and our own script averages over energy, so counts and shares are approximate.", "A shell's centre is the mean energy of the middle 80% of its filled states, over all its element's atoms, and its marks are the means around their 10% and 90% points. Its count includes its share of the bonds, so a formally empty shell has one too.", "Energies are from the valence-band top, and states are counted down to −17 eV. A shell may have gaps between its marks, so its centre is a mean and needn't be a level. Weight in a distant band can pull a mark far out, and the centre too.", "The shares of the highest filled and the lowest empty state are means over any states that are degenerate with them. Those within 0.3 eV can differ, since a flatter band nearby can outweigh that state.", "The rest of the states lies in shells that aren't named, such as most elements' outer s, or in no orbital, as between the atoms. Most metals' empty p shells aren't projected on, so their neighbours' counts and shares take in part of that weight.", "These states are calculated without spin–orbit coupling, which would split Br 4p and In 5p.", "The remaining notes are on the crystal's structure and ground state.", "The gap of a halide in r²SCAN+rVV10 is typically 25 to 35% too narrow, by our tests."], "caution": "The crystal's structure or ground state is in some doubt; see the notes after the results.", "values": {"filled_shells": {"In 5s": {"electrons_per_atom": 2.0, "centre_eV": -2.16, "lower_mark_eV": -4.4, "upper_mark_eV": -0.2}, "In 5p": {"electrons_per_atom": 0.8, "centre_eV": null, "lower_mark_eV": null, "upper_mark_eV": -1.4}, "Zr 4d": {"electrons_per_atom": 2.5, "centre_eV": null, "lower_mark_eV": null, "upper_mark_eV": -1.4}, "Br 4p": {"electrons_per_atom": 5.3, "centre_eV": -2.25, "lower_mark_eV": -3.9, "upper_mark_eV": -0.8}}, "shares_within_0.3_eV_of_the_valence_band_top_percent": {"Br 4p": 61, "In 5s": 35, "Zr 4d": 3, "the rest": 1}, "shares_within_0.3_eV_of_the_conduction_band_bottom_percent": {"Zr 4d": 79, "Br 4p": 14, "In 5p": 4, "the rest": 2}, "shares_of_the_highest_filled_state_percent": {"Br 4p": 64, "In 5s": 34, "Zr 4d": 1, "the rest": 1}, "shares_of_the_lowest_empty_state_percent": {"Zr 4d": 81, "Br 4p": 11, "In 5p": 5, "the rest": 2}}, "structure": {"cell": {"a": 12.239, "b": 7.412, "c": 10.896, "beta": 114.12}, "sites": [["In", "4e", 0, 0.4967, 0.25], ["Zr", "4a", 0, 0, 0], ["Br", "4e", 0, 0.0539, 0.25], ["Br", "8f", 0.1169, 0.3019, 1.0328], ["Br", "8f", 0.196, 0.1753, 0.6168]], "relaxed_in": "r²SCAN+rVV10", "starting_structure": "a calculated one from the Alexandria database"}, "ground_state": {"method": "r²SCAN+rVV10", "program": "our DFT code", "energy_above_hull_meV_per_atom": 84, "magnetic_order": "none"}, "notes_on_the_results": {"notes": ["Part of In 5p lies far down, among the s bands, which pull its lower mark down to −14.6 eV, and can pull its centre too, which comes out at −4.75 eV, so neither is given as a value.", "Part of Zr 4d lies far down, among the s bands, which pull its lower mark down to −10.3 eV, and can pull its centre too, which comes out at −3.36 eV, so neither is given as a value.", "The remaining notes are on the crystal's structure and ground state.", "The crystal's relaxation moved far from the starting structure."]}, "run_times": {"this_property": ["Our DFT code, r²SCAN+rVV10 single point with density of states (14 atoms, 5×5×5 k-mesh, 10×10×10 k-mesh for the density of states): 78 s on 16 vCPUs (Intel Xeon)."]}}